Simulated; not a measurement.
{"formula": "RbAgFeBr5", "space_group": "C2/c", "property": "effective masses", "method": {"name": "r²SCAN+U+rVV10 without spin–orbit coupling or phonons, as the bare bands' conductivity masses, averaged over each edge's carriers at 300 K", "program": "The DFT code and BoltzTraP2 26.3.1"}, "notes": ["A carrier's mass is the harmonic mean over directions.", "The distance to the next band is the least at one k-point, among the states within 0.1 eV of the edge.", "The masses are averaged over magnetic domains.", "The moments are held in their order, which a real crystal may have lost at 300 K. Another order, even of nearly the same energy, can halve or double a heavy mass.", "These masses can depend strongly on the U, and with the same U two codes differed by a quarter in one of our tests. Real carriers in such a crystal may hop as small polarons, which are left out.", "The remaining notes are on the crystal's structure and ground state.", "In our tests on five chlorides and bromides, the gap in r²SCAN with a U was up to 1.5 eV too narrow.", "r²SCAN+U+rVV10 can choose the wrong magnetic order, or give one to a crystal that really has none."], "caution": "Some of these results are doubtful; see the notes after them.", "values": {"electron_mass_mₑ": 15, "electron_masses_by_direction_mₑ": {"along b": 11, "at 10° from [101]": 13, "at 8° from [10−1]": 31}, "electron_density_of_states_mass_mₑ": 11, "effective_density_of_conduction_states_at_300_K_per_cm3": 8.7e+20, "distance_to_the_next_conduction_band_of_its_spin_eV": 0.0, "hole_mass_mₑ": 2.8, "hole_masses_by_direction_mₑ": {"at 3° from c": 1.2, "along b": 7.0, "at 3° from the normal to the bc plane": 12}, "hole_density_of_states_mass_mₑ": 4.6, "effective_density_of_valence_states_at_300_K_per_cm3": 2.5e+20, "distance_to_the_next_valence_band_of_its_spin_eV": 0.01}, "structure": {"cell": {"a": 9.516, "b": 12.869, "c": 9.19, "beta": 111.29}, "sites": [["Rb", "4e", 0, 0.3466, 0.25], ["Ag", "4a", 0, 0, 0], ["Fe", "4e", 0, 0.6761, 0.25], ["Br", "4e", 0, 0.0849, 0.25], ["Br", "8f", 0.1249, 0.2176, 0.627], ["Br", "8f", 0.1708, 0.4278, 0.9487]], "relaxed_in": "r²SCAN+U+rVV10 (U = 2.5 eV on Fe)", "starting_structure": "a calculated one from the Alexandria database"}, "ground_state": {"method": "r²SCAN+U+rVV10", "program": "dft", "energy_above_hull_meV_per_atom": 39, "magnetic_order": "antiferromagnetic"}, "notes_on_the_results": {"notes": ["Two bands of one spin meet at the conduction bottom, to within 5 meV.", "The gap of these bands, 0.95 eV, is well under HSE06's, 1.79, but HSE06 can overstate the gaps of such compounds, so either may be the nearer.", "The magnetic cell is twice as large as the crystal's primitive cell. That folds the bands, so the next band can be the same one, brought from another wavevector."], "on_the_method": {"known_error": "We have no test on magnets or on bands as narrow as its electrons', whose masses depend strongly on the functional and the U, and whose real carriers often hop as small polarons."}}, "run_times": {"this_property": ["r²SCAN+U+rVV10 single point with band energies, 10 runs (32 atoms, 48 k-points, spin-polarised): from 98 s (bands at 1 k-point) to 8.1 min (bands at 160 k-points) on 16 vCPUs (Intel Xeon), summing to 52 min.", "BoltzTraP2, band interpolation and Boltzmann transport (32 atoms, 28 bands, 634 irreducible k-points): 27 s on 4 vCPUs (AMD EPYC).", "Together these used 14 vCPU-hours."]}}